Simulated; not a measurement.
{"formula": "Mg2ZnO3", "space_group": "Cmc2_1", "property": "point defect", "of": {"defect": "interstitial Mg"}, "method": {"name": "HSE06 supercell at one k-point, with the atoms held where r²SCAN left them after a search in PBEsol, and corrected for its size", "program": "VASP 6.6.1, with our DFT code for the band gap and the permittivities, and pydefect 0.10.1 for the correction"}, "notes": ["Charges from +2 to 0 were calculated, in a supercell of 72 atoms whose images lie 9.8 Å apart. There, at one mean-value k-point, away from Γ, VASP relaxed seven defect structures with PBEsol, and then, with r²SCAN, the best at each charge that the defect held. A relaxation stops, often at its first step in the second functional, once it is predicted to gain under 4 meV more in the first or 8 meV in the second, and that gain is counted. One that runs out of steps may have up to 50 meV left. The size correction (after Kumagai and Oba) uses a static permittivity of 6.1 to 7.3 by axis.", "Only its likeliest places were calculated, so a lower one may have been missed. Only the nearest neighbours are listed, so longer bonds may be left out.", "The remaining notes are on the crystal's structure and ground state.", "The gap in r²SCAN is typically 20 to 30% too narrow, by our tests."], "caution": "Some of these results are doubtful; see the notes after them.", "structure": {"cell": {"a": 9.781, "b": 5.645, "c": 5.131}, "sites": [["Mg", "8b", 0.1663, 0.168, 0], ["Zn", "4a", 0, 0.3324, 0.4979], ["O", "4a", 0, 0.3329, 0.8865], ["O", "8b", 0.1677, 0.1648, 0.3856]], "relaxed_in": "r²SCAN", "starting_structure": "a calculated one from the Alexandria database"}, "values": {"host_band_gap_eV": 4.3, "stable_charges": null, "transition_levels": [{"charges": "+2/+1", "above_valence_band_eV": null, "below_conduction_band_eV": null}, {"charges": "+1/0", "above_valence_band_eV": null, "below_conduction_band_eV": null}]}, "ground_state": {"method": "r²SCAN", "program": "our DFT code", "energy_above_hull_meV_per_atom": 72, "magnetic_order": "none"}, "notes_on_the_results": {"notes": ["VASP then ran HSE06 on two of the defect's structures and on the perfect cell, with the atoms held. Those are the states that were stable in r²SCAN or might become so, and the hybrid hasn't tested any other charge. The valence-band top is the perfect cell's highest level, moved by r²SCAN's step from its k-point to the true top, and the gap of 4.3 eV is HSE06's by our DFT code.", "As the Fermi level rises through the gap, the defect's charge seems to go from +2 to +1, then 0. (+2/+1) isn't settled: at a charge of +1, no state was found that holds its electron, but with a calculated band mass of 0.34 free-electron masses that would be bound too tightly for a hydrogen-like model. (+1/0) isn't settled: at a charge of +1, no state was found that holds its electron, but with a calculated band mass of 0.34 free-electron masses that would be bound too tightly for a hydrogen-like model. It isn't known whether the defect can turn negative.", "Counting from the valence-band top, the study from r²SCAN's energies, in the same gap, has (+2/+1) not settled; (+1/0) not settled. Not all of that study's levels are settled.", "At a charge of +2, it has 5 O at 1.95 to 2.22 Å, and one Zn atom has moved 0.8 Å away from it.", "In HSE06 some of the charge is in a band at a charge of +1, so that state is left out.", "These further numbers aren't settled. A state at a charge of +1 isn't counted, since some of the charge is in a band. If it is counted, then by HSE06's own states, at +2 and +1, (+2/+1) lies 0.40 eV below the conduction-band bottom. The energy of so spread an electron depends on the cell. At its one k-point, the perfect crystal's lowest empty level lies 0.72 eV above the conduction-band bottom, and the electron gains up to 0.15 eV by exchange with itself.", "HSE06 often makes so wide a gap too narrow, by a few tenths of an eV or, in the widest, by over 2 eV, so levels may lie further from one edge or both than is given, and one just inside the true gap may be missed.", "The remaining notes are on the crystal's structure and ground state.", "Another structure of this formula, one from the Materials Project in space group P-3m1, lies 38 meV per atom below the crystal."], "on_the_method": {"known_error": "This sort of defect wasn't checked systematically, but donors' levels deeper than 0.1 eV were 0.3 eV from measured ones on average, and anion vacancies' 0.5 eV."}}, "run_times": {"this_property": ["Our DFT code, r²SCAN single point (12 atoms, 72 k-points): 8 s on 4 vCPUs (AMD EPYC).", "Our DFT code, HSE06 single point (12 atoms, 36 k-points): 18 s on 16 vCPUs (AMD EPYC).", "Our DFT code, r²SCAN single point with band energies (12 atoms, 150 k-points, bands at 4 k-points): 12 s on 4 vCPUs (AMD EPYC).", "Our DFT code, r²SCAN DFPT Γ-point phonons, permittivity and Born charges with their ground state (12 atoms, 72 k-points, further k-points of its own for the field's response): 24 s on 16 vCPUs (AMD EPYC).", "pydefect, finite-size charge corrections, 8 runs: 2 to 3 s each on 4 vCPUs (AMD EPYC), summing to 19 s.", "Its runs, timed or not, include those on the perfect crystal, and the semilocal search for the defect's structures."]}}